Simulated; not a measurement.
{"formula": "AgZn6Ga2", "space_group": "Immm", "property": "orbital make-up of the electronic states", "method": {"name": "r²SCAN, with Löwdin's projections of the states", "program": "our DFT code", "known_error": "In our tests on 61 crystals, our DFT code and VASP agreed within 0.05 eV on a centre and 1 point on a share nine times in ten, but another choice of orbitals often changes a share by 10 to 60% of itself, and typically moves a centre by 0.1 eV, or by 0.3 for an early metal's d and 0.7 for a metal's p."}, "notes": ["Our DFT code projects the states on free atoms' orbitals, made orthogonal by Löwdin's method, and our own script averages over energy, so counts and shares are approximate.", "A shell's centre is the mean energy of the middle 80% of its filled states, over all its element's atoms, and its marks are the means around their 10% and 90% points. Its count includes its share of the bonds, so a formally empty shell has one too.", "In our tests against measurement (in arXiv:1505.05245 and arXiv:2007.11150), r²SCAN put the d states of Zn and Cd 1.6 to 3.2 eV too high.", "Energies are from the Fermi level, and states are counted down to −12 eV, or −17 for Zn 3d, Ga 4s and Ga 4p. A shell may have gaps between its marks, so its centre is a mean and needn't be a level. Weight in a distant band can pull a mark far out, and the centre too.", "Densities of states are of both spins, and are converged to about 5%, except beside narrow peaks and in dips. Those at the Fermi level are averaged over about 0.1 eV, so beside a steep edge they take in its tail."], "caution": "Some of these results are doubtful; see the notes after them.", "values": {"filled_shells": {"Ag 4d": {"electrons_per_atom": 9.8, "centre_eV": -5.67, "lower_mark_eV": -7.2, "upper_mark_eV": -4.7}, "Zn 3d": {"electrons_per_atom": 10.0, "centre_eV": -7.8, "lower_mark_eV": -8.3, "upper_mark_eV": -7.3}, "Ga 4s": {"electrons_per_atom": 1.6, "centre_eV": -6.82, "lower_mark_eV": -9.8, "upper_mark_eV": -2.3}, "Ga 4p": {"electrons_per_atom": 3.5, "centre_eV": -3.33, "lower_mark_eV": -7.8, "upper_mark_eV": -0.7}}, "states_at_the_fermi_level_per_eV_per_atom": 0.21, "mean_states_per_eV_per_atom_in_ranges_from_the_fermi_level": {"−1.5 to 0 eV": 0.29, "−0.3 to 0 eV": 0.21, "0 to 0.3 eV": 0.21, "0 to 1.5 eV": 0.25}, "shares_at_the_fermi_level_percent": {"Ga 4p": 43, "Ga 4s": 5, "Zn 3d": 2, "Ag 4d": 2, "the rest": 48}, "states_at_the_fermi_level_per_eV_per_atom_of_its_element": {"Ag 4d": 0.037, "Zn 3d": 0.007, "Ga 4s": 0.044, "Ga 4p": 0.4}}, "structure": {"cell": {"a": 4.265, "b": 7.06, "c": 9.786}, "sites": [["Ag", "2a", 0, 0, 0], ["Zn", "4h", 0, 0.282, 0.5], ["Zn", "8l", 0, 0.3123, 0.1526], ["Ga", "4i", 0, 0, 0.2941]], "relaxed_in": "r²SCAN", "starting_structure": "a calculated one from the Alexandria database"}, "ground_state": {"method": "r²SCAN", "program": "our DFT code", "energy_above_hull_meV_per_atom": 48, "magnetic_order": "none"}, "notes_on_the_results": {"notes": ["Within 1.5 eV of the Fermi level the density of states, per eV and atom and averaged over about 0.1 eV, is highest (0.34) at −1.15 eV. Within 1.5 eV of the Fermi level it is lowest (0.20) at −0.05 eV.", "The rest of the states lies in shells that aren't named, such as most elements' outer s, or in no orbital, as between the atoms. At the Fermi level it is so large that the named shells are a poor description. Most metals' empty p shells aren't projected on, so their neighbours' counts and shares take in part of that weight."]}, "run_times": {"this_property": ["Our DFT code, r²SCAN single point with density of states (9 atoms, 10×10×10 k-mesh, 18×18×18 k-mesh for the density of states): 62 s on 16 vCPUs (AMD EPYC)."]}}